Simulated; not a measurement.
{"formula": "MnRhZn4", "space_group": "Immm", "property": "orbital make-up of the electronic states", "method": {"name": "r²SCAN, with Löwdin's projections of the states", "program": "our DFT code", "known_error": "In our tests on 61 crystals, our DFT code and VASP agreed within 0.05 eV on a centre and 1 point on a share nine times in ten, but another choice of orbitals often changes a share by 10 to 60% of itself, and typically moves a centre by 0.1 eV, or by 0.3 for an early metal's d and 0.7 for a metal's p."}, "notes": ["Our DFT code projects the states on free atoms' orbitals, made orthogonal by Löwdin's method, and our own script averages over energy, so counts and shares are approximate.", "A shell's centre is the mean energy of the middle 80% of its filled states, over all its element's atoms, and its marks are the means around their 10% and 90% points. Its count includes its share of the bonds, so a formally empty shell has one too.", "In our tests against measurement (in arXiv:1505.05245 and arXiv:2007.11150), r²SCAN put the d states of Zn and Cd 1.6 to 3.2 eV too high.", "Energies are from the Fermi level, and states are counted down to −12 eV, or −17 for Zn 3d. A shell may have gaps between its marks, so its centre is a mean and needn't be a level. Weight in a distant band can pull a mark far out, and the centre too.", "Densities of states are of both spins, and are converged to about 5%, except beside narrow peaks and in dips. Those at the Fermi level are averaged over about 0.1 eV, so beside a steep edge they take in its tail.", "The remaining notes are on the crystal's structure and ground state.", "r²SCAN can give a metal moments that are too large, or that the real one lacks, and can choose the wrong order."], "caution": "Some of these results are doubtful; see the notes after them.", "values": {"filled_shells": {"Mn 3d": {"electrons_per_atom": 5.7, "centre_eV": -3.27, "lower_mark_eV": -4.9, "upper_mark_eV": -1.4}, "Rh 4d": {"electrons_per_atom": 8.7, "centre_eV": -2.51, "lower_mark_eV": -4.8, "upper_mark_eV": -1.2}, "Zn 3d": {"electrons_per_atom": 10.0, "centre_eV": -7.73, "lower_mark_eV": -8.3, "upper_mark_eV": -7.0}}, "states_at_the_fermi_level_per_eV_per_atom": 0.22, "mean_states_per_eV_per_atom_in_ranges_from_the_fermi_level": {"−1.5 to 0 eV": 0.42, "−0.3 to 0 eV": 0.27, "0 to 0.3 eV": 0.19, "0 to 1.5 eV": 0.42}, "shares_at_the_fermi_level_percent": {"Rh 4d": 23, "Mn 3d": 21, "Zn 3d": 2, "the rest": 54}, "states_at_the_fermi_level_per_eV_per_atom_of_its_element": {"Mn 3d": 0.27, "Rh 4d": 0.3, "Zn 3d": 0.005}}, "structure": {"cell": {"a": 4.223, "b": 5.35, "c": 7.297}, "sites": [["Mn", "2a", 0, 0, 0], ["Rh", "2d", 0.5, 0, 0.5], ["Zn", "8l", 0, 0.2493, 0.3346]], "relaxed_in": "r²SCAN", "starting_structure": "a calculated one from the Alexandria database"}, "ground_state": {"method": "r²SCAN", "program": "our DFT code", "energy_above_hull_meV_per_atom": 11, "magnetic_order": "antiferromagnetic"}, "notes_on_the_results": {"notes": ["Within 1.5 eV of the Fermi level the density of states, per eV and atom and averaged over about 0.1 eV, is highest (0.71) at the lower end of that range. Within 1.5 eV of the Fermi level it is lowest (0.18) at +0.25 eV.", "The rest of the states lies in shells that aren't named, such as most elements' outer s, or in no orbital, as between the atoms. At the Fermi level it is so large that the named shells are a poor description. Most metals' empty p shells aren't projected on, so their neighbours' counts and shares take in part of that weight."]}, "run_times": {"this_property": ["Our DFT code, r²SCAN single point with density of states (12 atoms, 324 k-points, 2,312-point k-mesh for the density of states, spin-polarised): 44 s on 16 vCPUs (AMD EPYC)."]}}